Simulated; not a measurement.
{"formula": "Ni2MnAl", "space_group": "P4/mmm", "property": "orbital make-up of the electronic states", "method": {"name": "r²SCAN, with Löwdin's projections of the states", "program": "our DFT code", "known_error": "In our tests on 61 crystals, our DFT code and VASP agreed within 0.05 eV on a centre and 1 point on a share nine times in ten, but another choice of orbitals often changes a share by 10 to 60% of itself, and typically moves a centre by 0.1 eV, or by 0.3 for an early metal's d and 0.7 for a metal's p."}, "notes": ["Our DFT code projects the states on free atoms' orbitals, made orthogonal by Löwdin's method, and our own script averages over energy, so counts and shares are approximate.", "A shell's centre is the mean energy of the middle 80% of its filled states, over all its element's atoms, and its marks are the means around their 10% and 90% points. Its count includes its share of the bonds, so a formally empty shell has one too.", "Energies are from the Fermi level, and states are counted down to −12 eV, or −17 for Al 3p. A shell may have gaps between its marks, so its centre is a mean and needn't be a level. Weight in a distant band can pull a mark far out, and the centre too.", "Densities of states are of both spins, and are converged to about 5%, except beside narrow peaks and in dips. Those at the Fermi level are averaged over about 0.1 eV, so beside a steep edge they take in its tail.", "The rest of the states lies in shells that aren't named, such as most elements' outer s, or in no orbital, as between the atoms. Most metals' empty p shells aren't projected on, so their neighbours' counts and shares take in part of that weight.", "The remaining notes are on the crystal's structure and ground state.", "r²SCAN can give a metal moments that are too large, or that the real one lacks, and can choose the wrong order."], "caution": "The crystal's structure or ground state is in some doubt; see the notes after the results.", "structure": {"cell": {"a": 3.89, "c": 3.174}, "sites": [["Ni", "2e", 0, 0.5, 0.5], ["Mn", "1a", 0, 0, 0], ["Al", "1c", 0.5, 0.5, 0]], "relaxed_in": "r²SCAN", "starting_structure": "a calculated one from the Open Quantum Materials Database"}, "values": {"filled_shells": {"Ni 3d": {"electrons_per_atom": 8.8, "centre_eV": -2.61, "lower_mark_eV": -4.3, "upper_mark_eV": -1.5}, "Mn 3d": {"electrons_per_atom": 5.6, "centre_eV": -3.15, "lower_mark_eV": -5.0, "upper_mark_eV": -1.5}, "Al 3p": {"electrons_per_atom": 2.6, "centre_eV": -4.29, "lower_mark_eV": -7.4, "upper_mark_eV": -1.3}}, "states_at_the_fermi_level_per_eV_per_atom": 0.33, "mean_states_per_eV_per_atom_in_ranges_from_the_fermi_level": {"−1.5 to 0 eV": 0.47, "−0.3 to 0 eV": 0.31, "0 to 0.3 eV": 0.42, "0 to 1.5 eV": 0.64}, "shares_at_the_fermi_level_percent": {"Ni 3d": 48, "Al 3p": 18, "Mn 3d": 15, "the rest": 18}, "states_at_the_fermi_level_per_eV_per_atom_of_its_element": {"Ni 3d": 0.32, "Mn 3d": 0.2, "Al 3p": 0.25}}, "ground_state": {"method": "r²SCAN", "program": "our DFT code", "energy_above_hull_meV_per_atom": 24, "magnetic_order": "ferromagnetic"}, "notes_on_the_results": {"notes": ["Within 1.5 eV of the Fermi level the density of states, per eV and atom and averaged over about 0.1 eV, is highest (1.24) at the lower end of that range. Within 1.5 eV of the Fermi level it is lowest (0.30) at −0.15 eV.", "The remaining notes are on the crystal's structure and ground state.", "The crystal lies 24 meV per atom above another structure of this formula, one built by analogy with a form of Ni₂MnGa, in space group I4/mmm.", "Another structure of this formula, one from the Materials Project in space group Fm-3m, lies 20 meV per atom below the crystal."]}, "run_times": {"this_property": ["Our DFT code, r²SCAN single point with density of states (4 atoms, 891 k-points, 6,069-point k-mesh for the density of states, spin-polarised): 40 s on 4 vCPUs (Intel Xeon)."]}}